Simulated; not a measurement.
{"material": "amorphous Al₆₂Hf₃₈ oxynitride with 12% N", "family": "amorphous high-κ oxides", "design": {"base": "Hf", "second": "Al", "second_percent": 62, "third": null, "third_percent": 0, "fourth": null, "fourth_percent": 0, "nitrogen": 12}, "nominal_atomic_percent": {"Al": 23.9, "Hf": 14.65, "N": 7.37, "O": 54.08}, "method": "The learned potential PET-MAD-S 1.6 cooled 6 melts of about 97 atoms (starting temperature 4000 to 4400 K) at 88 to 98 K/ps, with its pressure corrected to DFT's, to 45% of their starting temperature, and then to 300 K in a few ps. r²SCAN+rVV10 then relaxed each glass's atoms and volume at 0 K. Springs kept the hot anions from pairing. So fast a quench leaves more disorder than a real glass has, and the composition may really crystallise or unmix. VASP then calculated the cells in r²SCAN+rVV10 at one k-point, without spin. A cell counts as relaxed if no force is over 0.15 eV/Å. A learned potential proposes how the ions follow a strain or a field, and directions in which it slides are pinned. That can leave one cell's modulus a fifth too high. The moduli are Voigt's averages, an upper bound. Neighbours are counted within 1.32 times the cation's usual distance to its three nearest anions, and their means are over the cations. The mean bond length averages each kind of bond's median. The formation energy is from the elements' crystals and molecules, whose runs had their own cutoff and k-meshes, with no correction. The electrons' responses are plain r²SCAN's. The spectrum is of independent electrons on a finer mesh, with the empty bands raised by HSE06's shift. Tauc's line is fitted where α is 30,000 to 200,000 per cm, and no gap is given where it ends well below the cells' lowest transitions. The index is at 633 nm, from ε∞ in a finite field, with that spectrum's dispersion.", "check_against_measurements": {"summary": "Against measurements on dense films and bulk glasses of oxides and oxynitrides, this method's mean error, and its root-mean-square error in a change, were: density 1% low and 5% (45 cases); Young's modulus 18% low and 21% (29 cases); index 1% high and 3% (34 cases); dielectric constant κ 3% low and 37% (76 cases); Tauc gap 13% low and 23% (31 cases, and 1 with no value). Over amorphous materials of all sorts, they were 1% high and 2% for 50 bond lengths, and 1% high and 13% for 53 coordination numbers. No formation energy or thermal conductivity was compared.", "properties": {"density": {"bar": "met", "least_change_taken_as_resolved": "12%"}, "Young's modulus": {"bar": "missed, with an error in a change of 21% (23% among films), against a bar of 11% and 64% for predicting no change", "least_change_taken_as_resolved": "26%"}, "refractive index": {"bar": "missed, with an error in a change of 4.1% among films, against a bar of 3.5% and 19% for predicting no change", "least_change_taken_as_resolved": "7%"}, "dielectric constant κ": {"bar": "missed, with an error in a change of 37% (45% among films), against a bar of 15% and 90% for predicting no change", "least_change_taken_as_resolved": "57%"}, "Tauc gap": {"bar": "missed, with an error in a change of 23%, against a bar of 9% and 39% for predicting no change", "least_change_taken_as_resolved": "26%"}, "mean bond length": {"bar": "missed, with an error in a change of 2.7% among films, against a bar of 2% and 22% for predicting no change", "least_change_taken_as_resolved": "4%"}, "mean coordination number": {"bar": "missed, with an error in a change of 13% (15% among films), against a bar of 10% and 69% for predicting no change", "least_change_taken_as_resolved": "17%"}}}, "density_g_per_cm3": {"mean": 6.135, "standard_error": 0.057, "cells": 6}, "youngs_modulus_gpa": {"mean": 158.58, "standard_error": 2.433, "cells": 6}, "refractive_index": {"mean": 1.947, "standard_error": 0.008, "cells": 4}, "static_dielectric_constant": {"mean": 14.357, "standard_error": 0.859, "cells": 4}, "tauc_gap_ev": {"mean": 4.677, "standard_error": 0.083, "cells": 4}, "mean_coordination": {"mean": 5.188, "standard_error": 0.043, "cells": 6}, "mean_bond_length_angstrom": {"mean": 1.951, "standard_error": 0.004, "cells": 6}, "formation_energy_ev_per_atom": {"mean": -3.157, "standard_error": 0.007, "cells": 6}, "reuss_lower_bound_on_youngs_modulus_gpa": 147.395, "neighbours": {"Al": {"N": {"number": 0.612, "median_distance_angstrom": 1.882}, "O": {"number": 3.95, "median_distance_angstrom": 1.808}}, "Hf": {"N": {"number": 1.012, "median_distance_angstrom": 2.138}, "O": {"number": 5.2, "median_distance_angstrom": 2.107}}, "N": {"Al": {"number": 1.977, "median_distance_angstrom": 1.882}, "Hf": {"number": 2.0, "median_distance_angstrom": 2.138}}, "O": {"Al": {"number": 1.748, "median_distance_angstrom": 1.808}, "Hf": {"number": 1.408, "median_distance_angstrom": 2.107}}}, "spectrum": {"note": "Near and below the gap it includes the defect states that so fast a quench leaves.", "photon_energy_ev": [3.7, 4.2, 4.7, 5.2, 5.7, 6.2, 6.7, 7.2, 7.7], "epsilon_2": [0.0, 0.0, 0.012, 0.164, 0.706, 1.204, 1.984, 2.54, 3.065]}, "notes_on_the_results": {"remarks": ["HSE06's highest filled and lowest empty levels at Γ, which may be a defect's, lie 4.53, 4.83, 4.81, 4.31 eV apart in the cells. It puts the six levels on each side of the gap 0.99 eV further apart, on average, than r²SCAN does.", "Tauc's line is fitted to the cells' mean r²SCAN spectrum of independent electrons, raised by that much, where α is 30,000 to 200,000 cm⁻¹. α first reaches 10,000 cm⁻¹ at 4.85 eV and 100,000 cm⁻¹ at 5.80 eV.", "The cells' own indices are 1.940, 1.969, 1.935, 1.943, and those cells' mean density is 6.196 g/cm³."]}, "run_times": ["melt and quench on the learned potential PET-MAD-S 1.6 (with VASP's single points, to correct its pressure), 6 runs (96 to 101 atoms): 5,642 to 6,851 s each on 4 vCPUs (AMD EPYC).", "r²SCAN+rVV10 relaxation in VASP, 6 runs (96 to 101 atoms): 237 to 784 s each on 16 vCPUs (AMD EPYC, Intel Xeon).", "r²SCAN response to a field in VASP, 4 runs (96 to 101 atoms): 1,113 to 1,369 s each on 16 vCPUs (AMD EPYC).", "r²SCAN+rVV10 force constants in VASP, 4 runs (96 to 101 atoms): 445 to 787 s each on 16 vCPUs (AMD EPYC, Intel Xeon).", "r²SCAN+rVV10 elastic constants in VASP, 6 runs (96 to 101 atoms): 666 to 999 s each on 16 vCPUs (AMD EPYC, Intel Xeon).", "HSE06 levels in VASP, 4 runs (96 to 101 atoms): 97 to 173 s each on 16 vCPUs (AMD EPYC, Intel Xeon).", "r²SCAN optical spectrum in VASP, 4 runs (96 to 101 atoms): 537 to 789 s each on 16 vCPUs (AMD EPYC, Intel Xeon)."]}